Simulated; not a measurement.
{"formula": "Cu3Au", "space_group": "P6_3/mmc", "property": "optical response and colour of a metal", "method": {"name": "r²SCAN", "program": "dft", "known_error": "In our tests on 21 metals, its reflectance near 633 nm missed the measured one by 4 percentage points in the median, but by 19 to 28 in copper, TiN and AuAl₂, and in an earlier test by 38 in VN."}, "notes": ["The spectrum is that of independent particles, without local fields or spin–orbit coupling. The free electrons' damping isn't calculated, but taken as 0.1 eV. The transitions between bands are smeared by 0.1 eV, and their lifetimes, which would smooth peaks and dips, are left out.", "A reflectance is a flat surface's at normal incidence, and the colour is that of its mirror reflection in daylight. They and ε are means over polarisations. The film is free-standing and has that mean ε, and the sunlight is AM1.5G. The sphere is far smaller than the wavelength, and a value for a range is a mean over photon energy.", "r²SCAN puts the filled d bands of Cu and Au too high, so any transitions from them begin too low, in a true metal by some tenths of an eV.", "The lowest plasmon is taken as the first energy at which ε₁ rises through zero with an ε₂ under 2, or under 5 if that zero is sharp."], "structure": {"cell": {"a": 5.286, "c": 4.303}, "sites": [["Cu", "6h", 0.839, 0.678, 0.25], ["Au", "2c", "1/3", "2/3", 0.25]], "relaxed_in": "r²SCAN", "starting_structure": "a calculated one from the Alexandria database"}, "values": {"unscreened_plasma_energy_of_free_electrons_eV": 7.63, "least_unscreened_plasma_energy_over_polarisations_eV": 7.17, "polarisation_of_plasmon_and_onset": "along c", "lowest_plasmon_eV": null, "interband_onset_eV": null, "reflectance_percent": {"450 nm": 59, "550 nm": 67, "633 nm": 69, "650 nm": 69}, "permittivity_at_633_nm": {"ε1": -12, "ε2": 13}, "interband_ε2": {"0.5 eV": 81, "0.75 eV": 22, "1 eV": 8.4, "1.25 eV": 5.1, "1.5 eV": 7.5, "2 eV": 12, "3 eV": 7.7, "5 eV": 4.7}, "plasmonic_quality_−ε1/ε2_at_633_nm": 0.9, "colour_CIELAB": {"L*": 85, "a*": 0, "b*": 6, "C*": 6}, "sunlight_absorbed_by_an_opaque_piece_percent": 23, "daylight_through_a_10_nm_film_percent": 32, "width_of_hyperbolic_range_eV": 0.0, "absorption_of_a_small_sphere_in_water_um2_per_um3": {"400 to 700 nm": 23, "700 to 1350 nm": 3.1}, "mean_interband_ε2_from_800_to_2500_nm": 17}, "ground_state": {"method": "r²SCAN", "program": "dft", "energy_above_hull_meV_per_atom": 8, "magnetic_order": "none"}, "notes_on_the_results": {"notes": ["The free electrons' plasma energy is 7.63 eV (7.2 across c and 8.5 along c). The plasmon is given for light polarised along c, where the crystal conducts best. That polarisation's ε₁ first rises through zero at 7.12 eV, but with an ε₂ of 3.2 that is too damped to count as a plasmon. With such a loss a zero counts only if its width is under a fifth of its energy, and this one's width is 7.04 eV. That polarisation has no plasmon up to 22 eV.", "Up to 8 eV, the mean ε₂ of the transitions between bands has a local peak of 13 at 1.9 eV. For light polarised along c, the ε₂ of the transitions between bands is already over 1 at 0.3 eV, the lowest energy that is looked at, so no onset is given.", "At 633 nm, depending on the polarisation, it reflects 70% across c and 67% along c, a contrast of 4 points by the unrounded values.", "The absorption of a small sphere of it in water has no strong, clear peak between 0.5 and 5 eV, but rises to 93 μm² per μm³ by 5 eV. The sphere's plasmon needs ε₁ near −3.5 and a small ε₂.", "From 7.13 eV to 7.25 eV, ε₁ is negative for one polarisation and positive for another. But to count as hyperbolic it has to be larger in size than ε₂ in both, and no such range is 0.05 eV wide. Within that stretch it comes nearest at 7.19 eV, where ε is −0.06 + 3.0i across c and 0.06 + 3.2i along c.", "The remaining notes are on the crystal's structure and ground state.", "The crystal lies 8 meV per atom above another structure of this formula, a measured one (COD 9013496) in space group Pm-3m."]}, "run_times": {"this_property": ["r²SCAN single point with independent-particle optics (8 atoms, 640 k-points, 112 bands, k·p interpolation between the k-points): 92 s on 4 vCPUs (Intel Xeon)."]}}